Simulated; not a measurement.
{"property": "binding of a point defect to a dislocation", "host": "ZnO", "host_structure": "wurtzite", "dislocation": "threading screw (c-type) dislocation", "burgers_vector": "[0001], 5.21 Å long", "line": "[0001]", "form": "a bonding from a further search", "defect": "Te in place of O", "series": ["Substitutes for O, and its vacancy, at the threading screw (c-type) dislocation in ZnO, by defect", "Te in place of O at the dislocations of ZnO, by dislocation"], "definition": "The defect's energy in the perfect crystal less that at its best place found at the core, each over the same cell without it, so that a positive value means attraction. The defect is defined by the atoms added and removed, and may take any shape. The main value has the Fermi level at the middle of each method's own gap, and on each side the charge that HSE06 makes stable there, among those found. The cores' own bands keep their filling.", "cell": "A periodic cell of 672 atoms, 10.4 Å long along the line, has two straight dislocations of opposite sign. Each lies 19 Å from the nearest other, and the cell was strained to cancel its mean stress, except along the line. One dislocation takes the defect.", "method": "Plane-wave PAW DFT in our DFT code, at 0 K, with no vibrations or spin–orbit coupling. Every run has a cutoff of 330 eV (the middle of its fade, and below the program's default for many elements) and Gaussian smearing of 0.01 eV. r²SCAN relaxed the structures, at its own lattice. The values in HSE06 and a dielectric-dependent r²SCAN hybrid (23.0% exact exchange, which is 1/ε∞ in r²SCAN) are single points on those. Each supercell's energy follows our DFT code's search for lower electronic states, magnetic ones included. The reference is a perfect supercell of 672 atoms with the same length along the line. Forces are under 0.02 eV/Å, at the k-point (¼, ¼, ¼). Charged cells have Kumagai and Oba's correction, with r²SCAN's static permittivity (a mean of 9.1), and the two cells are aligned by the potential at the atoms farthest from the cores. A charge counts only where our own test finds its carriers bound to the defect, and not spread through the cell or along a core. A carrier that only a hybrid's own relaxation would trap is missed.", "search": "At the core the learned potential PET-MAD made 62 relaxations, from unlike sites and from random leaps. At each charge of the main search another learned potential relaxed 42 starts. DFT relaxed 15 structures: the lowest of those and some sites picked for their strain or bonding, and at other charges its own lowest and some with a bond opened. The perfect crystal was searched likewise, with 6 in DFT.", "known_errors": "This kind of calculation missed its small check against measurements. In Si, r²SCAN binds neutral O 44% and neutral B 90% more strongly than measured, and neutral Au 53% more weakly, though measurements average over sites. A weaker check of sites, mostly against images of nitride alloys, passed with 9 of 10: in eight cases in GaN, AlN and diamond (four from one experiment) r²SCAN puts the solute on the observed side of the core, as its size alone would, and in GaN it picks the dislocation that gathers more Al, but not the one that gathers more Mg. Binding energies in other hosts, and the charge levels, are unchecked. In 15 repeats, a cell with 1.8 times the atoms changed r²SCAN's binding by 0.025 eV (3%) on average, and by up to 0.08 eV (20%) for a charged dopant in GaAs. In 5, a longer line changed it by 0.016 eV (1%) on average. In 29 random cases, two searches from different seeds, one twice as wide and neither with exchanges of atoms, gave main values within 0.05 eV in 25. For a vacancy and an interstitial in SiC they differed by 0.6 and 0.7 eV (19 and 66%). In 6 cases the energy at some charge differed by over 0.1 eV, so the other charges and the levels are less sure. On 67 bindings in 14 semiconductors, r²SCAN in VASP differed by 0.024 eV (2%) on average, and at most by 0.18 eV (43%), for Cu in InP. That leaves out five in which VASP ended in another spin state, and those in which it gave no value. In 58 tests of r²SCAN, PBEsol and RPBE on small cells, these settings gave forces within 0.5% of those at 600 eV with the default cores.", "charge": {"at_the_core": 2, "in_the_perfect_crystal": 0}, "binding_energy_eV": {"r²SCAN": 3.4, "HSE06": 4.05, "dielectric-dependent r²SCAN hybrid": 3.99}, "by_charge": {"+2": {"r²SCAN in the perfect crystal": "1 O + 1 Zn at 2.10–2.54 Å, 0.0 μB, and metastable, as freeing carriers to a band gains 0.27 eV"}, "+1": {"r²SCAN at the core": "6 Zn + 2 O at 2.63–3.16 Å, 1.0 μB, and metastable, as freeing carriers to a band gains 0.12 eV", "r²SCAN in the perfect crystal": "4 Zn at 2.52–2.56 Å, 1.0 μB"}, "0": {"r²SCAN at the core": "6 Zn + 2 O at 2.64–3.16 Å, 0.0 μB", "r²SCAN in the perfect crystal": "4 Zn at 2.48–2.51 Å, 0.0 μB", "binding_eV": {"r²SCAN": 2.96, "HSE06": 3.13}}}, "charge_levels": {"about": "Transitions between the charges that count, in eV above the perfect crystal's valence edge, so with no shallow, hydrogen-like ones. HSE06 has only the charges that r²SCAN makes stable, or nearly so, in or near its gap, at the core or in the crystal. The core's are given only within the window in which the clean core stays neutral, as judged by the clean array's bands and by opening or forming a bond to trap two carriers, with like trials of one. Here it's narrowed by a deeper trap, which separate runs found by relaxing a guest's charged form without the guest.", "r²SCAN": {"crystal's_gap": 1.26, "in_the_perfect_crystal": {"+1/0": 0.13}, "window": [0.1, 1.17], "at_the_core": {"+2/0": 0.85}, "binding_eV_with_the_Fermi_level_at_the_window's_ends": [4.44, 2.96]}, "HSE06": {"crystal's_gap": 2.54, "in_the_perfect_crystal": {"+2/0": 0.77}, "window": [0.81, 2.42], "at_the_core": {"+2/0": 1.73}, "binding_eV_with_the_Fermi_level_at_the_window's_ends": [4.98, 3.13]}}, "by_place": {"about": "r²SCAN's binding at each unlike place that it relaxed, with the charge 0 there and in the perfect crystal. It leaves out 6 where the defect didn't hold that charge or the other dislocation changed, which may be lower.", "columns": ["x from the core's middle (Å)", "y", "the clean site's volume (% over the crystal's)", "nearest atoms", "binding (eV)"], "rows": [[0.8, 1.4, 17.6, "6 Zn + 2 O at 2.64–3.16 Å", 2.96], [0.9, -1.3, -6.5, "7 Zn + 4 O at 2.67–3.29 Å", 2.75], [-8.1, 9.3, 0.0, "4 Zn at 2.48–2.51 Å", 0.02, "between the dislocations"]]}, "structures_in_r²SCAN": {"about": "Of the main states. Atoms are given in Å from the guest, with z along the line, and at the core y normal to {1-100}. The crystal's nearest neighbours are 1.97 Å apart. A Löwdin charge depends on its basis, and suits only a comparison of the two places.", "clean_core": {"period_ang": 10.42, "in_10.42_ang_of_line": {"rings_of_3_4_5_or_7_atoms": {"4": 4}, "atoms_without_their_four_usual_neighbours": {"O bonded to 3 Zn": 2, "Zn bonded to 3 O": 2}}, "shortest_and_longest_bonds_ang": {"Zn–O": [1.87, 2.15]}, "least_and_greatest_bond_angle_deg": [79, 162]}, "at_the_core": {"ang_from_the_core's_middle": 0.6, "clean_site's_Voronoi_volume_percent_over_the_crystal's": -3.3, "clean_site's_neighbours": {"Zn": 4}, "electron's_potential_energy_at_the_clean_site_over_the_far_atoms'_eV": -0.05, "ang_off_its_site": 1.53, "host_atoms_that_moved_over_0.3_bonds": 3, "Lowdin_charge_e": 0.03, "moment_added_to_the_cell_muB": 0.0, "charge_correction_eV": 0.19, "atoms": ["Te 0.00 0.00 0.00", "O 1.13 1.04 -1.36", "O -1.45 -1.50 1.03", "Zn 2.03 -1.47 0.71", "Zn -1.85 -1.59 -0.98", "Zn 0.29 1.92 2.07", "Zn -1.74 2.52 0.42", "Zn 0.15 -1.06 -3.14", "Zn -3.01 -0.42 1.39", "O -3.13 1.26 0.24", "O 1.93 2.48 1.25", "Zn 2.35 2.40 -0.72", "Zn 0.55 1.80 -2.96"]}, "in_the_perfect_crystal": {"nearest_atoms": "4 Zn at 2.48–2.51 Å", "ang_off_its_site": 0.08, "host_atoms_that_moved_over_0.3_bonds": 1, "Lowdin_charge_e": -1.0, "moment_added_to_the_cell_muB": 0.0, "relaxation_volume_from_the_cell's_pressure_ang3": 20.5, "atoms": ["Te 0.00 0.00 0.00", "Zn 0.00 -2.32 0.87", "Zn -2.01 1.16 0.87", "Zn 2.01 1.16 0.87", "Zn 0.00 0.00 -2.51", "Zn 0.00 0.00 3.21", "O 1.70 0.98 -2.72", "O -1.70 0.98 -2.72", "O 0.00 -1.96 -2.72", "O -1.72 2.93 0.07", "O 3.40 0.02 0.08", "O -3.40 0.02 0.08", "O 1.72 2.93 0.07", "O 1.68 -2.95 0.08", "O -1.68 -2.96 0.08", "O 1.70 0.98 2.81", "O 0.00 -1.97 2.81", "O -1.70 0.98 2.81"]}}, "run_times": ["r²SCAN relaxation of the host alone in the dipole's cell, with a search for lower electronic states, in our DFT code (672 atoms): 1,068 s on 32 vCPUs (AMD EPYC).", "a search of a defect's sites and shapes, with the learned potential PET-MAD, 2 runs (672 atoms): 217 to 470 s each on 16 vCPUs (AMD EPYC).", "r²SCAN relaxation of the defect in the dipole's cell, with a search for lower electronic states, in our DFT code, 15 runs (672 atoms): 38 to 216 s each on one H100.", "relaxations with a learned potential, and not DFT, 8 runs (672 atoms): 6 to 31 s each on one shared H100.", "r²SCAN relaxation of the host after the guest has left, in the dipole's cell, with a search for lower electronic states, in our DFT code, 6 runs (672 atoms): 42 to 90 s each on one H100.", "HSE06 single point of the defect in the dipole's cell, with a search for lower electronic states, in our DFT code, 2 runs (672 atoms): 92 to 93 s each on one H100.", "HSE06 single point of the host alone in the dipole's cell, with a search for lower electronic states, in our DFT code (672 atoms): 81 s on one H200.", "r²SCAN relaxation of carriers that the clean core traps, in the dipole's cell, with a search for lower electronic states, in our DFT code, 2 runs (672 atoms): 901 to 4,729 s each on 32 vCPUs (AMD EPYC).", "r²SCAN relaxation of carriers that the clean core traps, in the dipole's cell, with a search for lower electronic states, in our DFT code, 7 runs (672 atoms): 38 to 135 s each on one H100.", "HSE06 single point of carriers that the clean core traps, in the dipole's cell, with a search for lower electronic states, in our DFT code (672 atoms): 85 s on one H100.", "dielectric-dependent r²SCAN hybrid single point of the defect in the dipole's cell, with a search for lower electronic states, in our DFT code (672 atoms): 121 s on one H100.", "dielectric-dependent r²SCAN hybrid single point of the host alone in the dipole's cell, with a search for lower electronic states, in our DFT code (672 atoms): 113 s on one H100.", "r²SCAN relaxation of the host alone in the perfect supercell, with a search for lower electronic states, in our DFT code (672 atoms): 620 s on 32 vCPUs (AMD EPYC).", "r²SCAN relaxation of the defect in the perfect supercell, with a search for lower electronic states, in our DFT code, 6 runs (672 atoms): 36 to 255 s each on one H100.", "HSE06 single point of the defect in the perfect supercell, with a search for lower electronic states, in our DFT code, 3 runs (672 atoms): 88 to 133 s each on one H100.", "HSE06 single point of the host alone in the perfect supercell, with a search for lower electronic states, in our DFT code (672 atoms): 86 s on one H200.", "dielectric-dependent r²SCAN hybrid single point of the defect in the perfect supercell, with a search for lower electronic states, in our DFT code (672 atoms): 120 s on one H100.", "dielectric-dependent r²SCAN hybrid single point of the host alone in the perfect supercell, with a search for lower electronic states, in our DFT code (672 atoms): 106 s on one H200."]}